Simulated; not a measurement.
{"formula": "AcThPt2", "space_group": "R-3m", "property": "relaxed structure and formation energy", "method": {"name": "r²SCAN", "program": "our DFT code", "known_error": "On alloys and other crystals with few anions or none in our tests, it missed measured formation enthalpies by 0.05 eV per atom and volumes by 1.5% on average."}, "notes": ["A learned potential took the relaxation's first steps, and DFT finished it. No distortion of lower symmetry was looked for, except any that an order of spins or orbitals brings, so the crystal may be unstable against one.", "The values with spin–orbit coupling rest on a further run, with no atom moved. All the others leave it out. In our tests on ThN and ThTe, the coupling raised the formation energy by 0.01 eV per atom in our DFT code, but by 0.06 and 0.03 in VASP.", "The hull is built from a list of measured and predicted phases of these elements, in the same method. Most of those were relaxed by a learned potential and then loosely by DFT, which in a few left the potential's cell as it was.", "In our tests the cohesive energies of 22 transition metals missed by 0.4 eV per atom on average, and a compound carries its elements' errors in proportion.", "In our tests the cohesive energies of Th to Cm missed by up to 1 eV per atom.", "The states at the Fermi level are averaged over about 0.1 eV.", "The formation energy is relative to fcc Ac, fcc Th and fcc Pt.", "Our list of phases has no other structure of this formula, so none was compared."], "structure": {"cell": {"a": 4.272, "c": 21.164}, "sites": [["Ac", "3a", 0, 0, 0], ["Th", "3b", 0, 0, 0.5], ["Pt", "6c", 0, 0, 0.2427]], "relaxed_in": "r²SCAN", "before_relaxation": {"source": "a calculated one from the Alexandria database", "space_group": "R-3m", "cell": {"a": 4.277, "c": 21.23}, "sites": [["Ac", "3a", 0, 0, 0], ["Th", "3b", 0, 0, 0.5], ["Pt", "6c", 0, 0, 0.243]]}}, "values": {"formation_energy_eV_per_atom": -1.294, "energy_above_hull_meV_per_atom": 0, "cohesive_energy_eV_per_atom": 6.5, "band_gap_eV": 0.0, "states_at_fermi_level_per_eV_per_atom": 0.37, "unenhanced_sommerfeld_coefficient_mJ_per_K2_per_mol_of_atoms": 0.87, "density_g_per_cm3": 12.65, "volume_Å3_per_atom": 27.87, "magnetic_order": "none", "formation_energy_with_spin_orbit_eV_per_atom": -1.261, "band_gap_with_spin_orbit_eV": 0.0, "states_at_fermi_level_with_spin_orbit_per_eV_per_atom": 0.4, "dimensions_of_bonding": 3, "is_polar": false, "nearest_neighbours_Å": {"Th–Pt": 2.94, "Ac–Pt": 3.12}, "neighbours": {"Ac": "6 Pt at 3.12 Å [octahedron, angles 86 to 94°]", "Th": "6 Pt at 2.94 Å [octahedron]", "Pt": "3 Th at 2.94 Å and 3 Ac at 3.12 Å"}, "lowest_mixture_of_other_formulas": [{"formula": "Ac5ThPt6", "space_group": "C2/m", "share_of_atoms": 0.6, "formation_energy_eV_per_atom": -1.277, "structure_is_from": "Alexandria"}, {"formula": "ThPt", "space_group": "Cmcm", "share_of_atoms": 0.4, "formation_energy_eV_per_atom": -1.308, "structure_is_from": "the Materials Project"}], "energy_above_that_mixture_meV_per_atom": -5}, "notes_on_the_results": {"notes": ["The relaxed crystal is itself among the listed phases, one from Alexandria.", "Actinium and thorium have no stable isotopes, so this crystal is radioactive.", "No lower state came from starting with parallel or opposed spins."]}, "run_times": {"relaxation_and_ground_state": ["The learned potential PET-MAD, first guess at the structure, which DFT may not use (4 atoms): 16 s on 4 vCPUs (AMD EPYC).", "Our DFT code, r²SCAN single point, 8 runs: from 8 s (4 atoms, 256 k-points, light settings) to 71 s (8 atoms, 128 k-points, spin-polarised, light settings) on 4 vCPUs (Intel Xeon), summing to 4.5 min.", "Our DFT code, r²SCAN relaxation (4 atoms, 392 k-points, 5 steps): 52 s on 4 vCPUs (Intel Xeon).", "Our DFT code, r²SCAN relaxation (4 atoms, 2,048 k-points, 4 steps): 52 s on 16 vCPUs (Intel Xeon).", "Our DFT code, r²SCAN single point with band energies (4 atoms, 500 k-points, bands at 213 k-points): 24 s on 4 vCPUs (Intel Xeon).", "Our DFT code, r²SCAN single point with density of states (4 atoms, 1,372 k-points): 35 s on 4 vCPUs (Intel Xeon).", "Our DFT code, r²SCAN+SOC single point with density of states (4 atoms, 1,372 k-points): 65 s on 16 vCPUs (Intel Xeon).", "Together these used 57 vCPU-minutes."]}}